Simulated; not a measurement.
{"material": "amorphous SiO₂/largely crystalline HfO₂ with an oxide layer of 50% Sr and 50% Ti", "family": "dipole layers between amorphous silica and largely crystalline hafnia", "design": {"dopant": "Sr", "codopant": "Ti", "share": 50}, "added_cations_1e14_per_cm2": {"Sr": 3.63, "Ti": 3.63}, "method": "Learned potentials made this structure. NEP89 quenched the two films, and PET-MAD relaxed them, and then, with every mass set to 25 u, melted the middle of the stack at 5000 K, held it at 3200 K for 4.5 ps, cooled it to 1400 K in 9 ps and then to 100 K, and relaxed it. r²SCAN at 500 eV (PAW, Γ point, dipole correction) then relaxed it for up to 12 steps, towards 0.12 eV/Å. Atoms tagged 0 stayed where the potentials put them, and those tagged 2 moved as one body. The undoped stacks' and crystalline oxides' values were calculated beforehand in the DFT code, with the same PAW files. A threshold shift is the vacuum step of a blank, which is the same stack with a layer of HfO₂, less this stack's.", "check_against_measurements": "This method missed its check: for six elements, differences between mean shifts were 0.32 V off, where 0.25 was allowed and predicting no change gives 0.44. That supports a large change's direction, and not its size. The other quantities are unchecked. Measured with Sr alone, in other stacks: the most negative of five caps of unknown dose (Kirsch et al., Applied Physics Letters, 2008), whose shifts were 0.25 to 0.6 V in size (Sivasubramani et al., VLSI Symposium 2007). Measured with Ti alone, in other stacks: about +0.25 V for 1 nm of its oxide (Maeng et al., Applied Physics Letters 96, 082905, 2010).", "limits": "There is no silicon channel, gate metal or fixed charge, and the layer was put at the interface by hand. The potentials have no explicit long-range electrostatics. PET-MAD's energies favour large dipoles more than r²SCAN's do, so it probably exaggerates differences between layers. The slab's free faces can set its gap. The melt's height is fixed by an assumed volume for each oxide, which the added thickness mostly repeats.", "note": "This is one small glass. Its step scatters from glass to glass by 0.6 to 1.2 V, depending on the layer, so only the mean of many is a prediction. A state's shares are as the DFT code divides it among the atoms, and another division would give other shares.", "zero_of_the_shifts": "The blank only adds HfO₂ to HfO₂, which should shift nothing, yet its vacuum step lies 0.26 ± 0.05 V from that of the stack with no layer, for an unknown cause. So the zero of these shifts is unsure by about that much, and those from the blank were mostly more negative than the measured ones.", "threshold_shift_of_all_cells_V": {"mean": -0.597, "standard_error": 0.075, "cells": 128, "mean_from_the_stack_with_no_layer": -0.332}, "r2SCAN": {"vacuum_step_hafnia_less_silica_eV": -1.508, "slab_gap_eV": 3.217, "highest_filled_state_shares": {"Si": 0.04, "O": 0.94, "Hf": 0.0, "Ti": 0.0, "Sr": 0.02}, "lowest_empty_state_shares": {"Si": 0.01, "O": 0.23, "Hf": 0.01, "Ti": 0.73, "Sr": 0.01}, "threshold_shift_V": 0.116, "largest_force_left_eV_per_angstrom": 0.113, "dopants": {"Sr": {"effective_coordination_number": 4.82, "oxygen_bond_angstrom": 2.517, "share_of_its_oxygens_on_Si": 0.41, "share_of_its_oxygens_on_Hf": 0.64}, "Ti": {"effective_coordination_number": 4.37, "oxygen_bond_angstrom": 1.864, "share_of_its_oxygens_on_Si": 0.31, "share_of_its_oxygens_on_Hf": 0.56}}, "Si_O_Si_bridges": 43, "oxygens_on_one_Si": 10, "O_O_bonds": 0}, "structure_from_the_learned_potentials": {"cell_angstrom": [10.5, 10.5, 29.0], "elements": "Si O O O O O O O O O Si Si O Si O O O O O Si O O Si Si Si O O Si O O O O O Si Si Si Si O O O Si O Si O O Si O Si O O O O O O O Si Si O O Si O Si Si O O Si O O O O O Si Hf Hf O Hf Hf O O O Hf O Hf O O O O O O O O O O O Hf Hf O O O O O O O O O O O Hf O O O Hf O Hf Hf O Hf O O Hf O Hf Hf O O Hf O O Hf O O Hf Hf O Hf O O O Hf O Hf O O Hf Ti Sr O O Ti O Sr O O Ti O Sr O O O O O Sr Ti O", "tags": "01001000000011111010000110011010001111010101011010101011001001100001111011121212221222222221112211222112122112121211121212221112211121211112122111111111111111111111", "positions_angstrom": [[1.001, 0.464, 6.246], [0.694, 9.179, 9.907], [0.733, 9.462, 5.619], [10.414, 1.648, 5.904], [4.514, 7.433, 11.86], [9.079, 9.995, 8.583], [3.467, 5.588, 7.458], [7.79, 6.24, 5.258], [2.524, 7.428, 5.633], [0.857, 7.606, 7.571], [3.625, 1.691, 6.71], [9.263, 5.832, 5.841], [7.473, 8.177, 15.382], [4.447, 0.352, 12.036], [7.872, 0.694, 12.152], [0.512, 0.84, 12.846], [4.346, 3.809, 11.95], [1.061, 4.887, 7.808], [2.327, 7.357, 13.829], [0.24, 6.236, 8.201], [2.949, 3.075, 7.196], [9.174, 3.035, 7.937], [0.988, 7.881, 5.968], [7.998, 2.233, 11.635], [2.764, 3.948, 11.313], [4.939, 6.402, 5.31], [7.831, 2.153, 5.88], [7.71, 7.441, 13.96], [0.199, 6.525, 9.779], [4.55, 7.909, 7.39], [4.575, 1.052, 10.558], [6.599, 3.22, 7.937], [0.977, 0.293, 7.852], [2.572, 4.368, 8.07], [0.355, 1.831, 11.646], [0.062, 10.433, 9.142], [1.003, 7.735, 10.523], [7.454, 9.099, 10.45], [10.41, 6.859, 5.248], [5.679, 9.82, 12.26], [3.802, 6.824, 6.425], [7.907, 4.731, 9.739], [9.294, 2.764, 6.314], [7.71, 2.201, 10.061], [5.089, 1.95, 6.042], [7.26, 9.731, 11.933], [2.9, 4.252, 9.693], [7.906, 3.385, 8.915], [3.199, 9.954, 12.591], [3.947, 0.714, 7.943], [4.593, 1.518, 13.127], [9.305, 6.053, 7.465], [0.037, 1.165, 10.173], [6.349, 5.993, 7.42], [9.495, 2.78, 11.926], [5.239, 2.995, 13.097], [7.565, 9.588, 8.914], [6.233, 4.165, 5.483], [2.59, 7.443, 10.179], [6.339, 5.727, 5.813], [6.504, 0.295, 8.688], [4.9, 0.241, 9.153], [4.148, 7.8, 10.324], [2.498, 0.951, 5.798], [7.126, 8.416, 7.895], [6.422, 2.822, 6.351], [9.533, 4.225, 5.588], [0.52, 7.758, 12.048], [5.369, 6.93, 9.609], [1.758, 2.692, 11.44], [4.456, 9.263, 9.699], [5.906, 7.376, 8.125], [3.653, 0.22, 18.25], [0.391, 0.355, 18.454], [8.923, 9.896, 18.37], [8.87, 7.105, 23.323], [5.378, 8.038, 19.478], [1.866, 8.359, 21.739], [3.617, 7.054, 19.44], [1.87, 0.384, 21.934], [3.619, 9.771, 22.222], [5.369, 8.359, 21.741], [8.89, 9.416, 16.284], [0.122, 5.955, 23.747], [3.619, 3.148, 23.694], [8.869, 5.632, 21.937], [0.119, 8.395, 23.696], [5.367, 3.108, 21.738], [7.115, 3.147, 23.693], [7.118, 8.397, 23.698], [3.62, 0.708, 23.747], [2.319, 3.482, 14.705], [3.614, 4.008, 20.06], [0.193, 9.642, 20.126], [3.619, 4.52, 22.222], [0.119, 9.77, 22.225], [0.18, 4.419, 20.084], [3.468, 1.4, 16.591], [0.12, 3.147, 23.692], [7.118, 0.708, 23.752], [1.87, 3.11, 21.738], [7.075, 9.573, 20.083], [7.033, 4.334, 20.141], [3.62, 5.957, 23.75], [7.077, 5.497, 16.128], [8.868, 8.359, 21.741], [5.371, 0.384, 21.933], [2.038, 8.184, 19.681], [5.328, 9.517, 18.04], [5.368, 5.634, 21.934], [8.717, 4.77, 18.025], [7.119, 9.77, 22.227], [3.664, 9.555, 20.099], [1.871, 7.104, 23.321], [5.424, 3.279, 19.501], [0.739, 5.786, 14.903], [5.427, 6.657, 15.625], [8.868, 0.383, 21.938], [3.756, 5.53, 15.485], [5.37, 1.855, 23.321], [7.337, 7.059, 19.533], [8.869, 1.855, 23.322], [5.368, 7.105, 23.323], [7.117, 5.958, 23.747], [7.485, 2.235, 18.707], [6.923, 0.316, 18.464], [2.168, 1.33, 19.13], [0.12, 0.708, 23.748], [1.87, 1.857, 23.321], [2.133, 3.923, 17.657], [8.899, 7.55, 17.47], [1.775, 3.254, 19.52], [7.118, 4.521, 22.222], [10.461, 0.284, 16.519], [0.12, 4.52, 22.222], [5.191, 3.716, 17.563], [7.469, 0.359, 16.509], [9.035, 6.554, 13.72], [9.044, 8.233, 19.601], [1.872, 5.635, 21.931], [8.857, 3.496, 19.574], [3.615, 8.398, 23.693], [8.868, 3.109, 21.739], [3.606, 3.41, 16.294], [2.298, 5.232, 14.184], [6.558, 5.573, 11.376], [10.296, 8.697, 14.889], [2.205, 5.097, 12.315], [7.564, 6.271, 17.713], [4.598, 8.351, 14.869], [0.389, 5.729, 17.353], [10.291, 2.181, 18.966], [1.992, 9.44, 18.038], [3.742, 8.294, 13.316], [6.388, 6.52, 13.739], [1.691, 0.562, 14.713], [7.9, 8.642, 12.883], [0.289, 7.2, 19.329], [5.735, 6.975, 17.629], [5.255, 3.415, 14.65], [5.139, 1.336, 19.129], [7.174, 3.068, 16.22], [0.227, 7.339, 13.815], [6.808, 3.085, 12.485]]}, "structure_after_r2SCAN": {"cell_angstrom": [10.5, 10.5, 29.0], "elements": "Si O O O O O O O O O Si Si O Si O O O O O Si O O Si Si Si O O Si O O O O O Si Si Si Si O O O Si O Si O O Si O Si O O O O O O O Si Si O O Si O Si Si O O Si O O O O O Si Hf Hf O Hf Hf O O O Hf O Hf O O O O O O O O O O O Hf Hf O O O O O O O O O O O Hf O O O Hf O Hf Hf O Hf O O Hf O Hf Hf O O Hf O O Hf O O Hf Hf O Hf O O O Hf O Hf O O Hf Ti Sr O O Ti O Sr O O Ti O Sr O O O O O Sr Ti O", "tags": "01001000000011111010000110011010001111010101011010101011001001100001111011121212221222222221112211222112122112121211121212221112211121211112122111111111111111111111", "positions_angstrom": [[1.001, 0.464, 6.246], [0.723, 9.161, 9.881], [0.733, 9.462, 5.619], [10.414, 1.648, 5.904], [4.638, 7.488, 11.855], [9.079, 9.995, 8.583], [3.467, 5.588, 7.458], [7.79, 6.24, 5.258], [2.524, 7.428, 5.633], [0.857, 7.606, 7.571], [3.625, 1.691, 6.71], [9.263, 5.832, 5.841], [7.895, 8.316, 15.335], [4.639, 0.391, 12.053], [8.063, 0.73, 12.111], [0.619, 0.921, 12.881], [4.505, 3.828, 11.876], [1.061, 4.887, 7.808], [2.633, 7.367, 13.83], [0.24, 6.236, 8.201], [2.949, 3.075, 7.196], [9.174, 3.035, 7.937], [0.988, 7.881, 5.968], [8.162, 2.257, 11.553], [2.904, 3.954, 11.279], [4.939, 6.402, 5.31], [7.831, 2.153, 5.88], [8.064, 7.533, 13.93], [0.237, 6.523, 9.782], [4.55, 7.909, 7.39], [4.681, 1.068, 10.568], [6.599, 3.22, 7.937], [0.977, 0.293, 7.852], [2.572, 4.368, 8.07], [0.483, 1.848, 11.633], [0.075, 10.421, 9.139], [1.099, 7.726, 10.472], [7.488, 9.1, 10.448], [10.41, 6.859, 5.248], [5.873, 9.867, 12.321], [3.802, 6.824, 6.425], [7.927, 4.718, 9.747], [9.294, 2.764, 6.314], [7.813, 2.154, 10.001], [5.089, 1.95, 6.042], [7.446, 9.765, 11.927], [2.96, 4.242, 9.666], [7.906, 3.385, 8.915], [3.392, 10.017, 12.63], [3.947, 0.714, 7.943], [4.789, 1.586, 13.119], [9.305, 6.053, 7.465], [0.135, 1.147, 10.183], [6.349, 5.993, 7.42], [9.641, 2.835, 11.854], [5.455, 3.054, 12.998], [7.565, 9.588, 8.914], [6.233, 4.165, 5.483], [2.675, 7.427, 10.114], [6.339, 5.727, 5.813], [6.504, 0.295, 8.688], [4.916, 0.254, 9.148], [4.21, 7.814, 10.329], [2.498, 0.951, 5.798], [7.126, 8.416, 7.895], [6.422, 2.822, 6.351], [9.533, 4.225, 5.588], [0.756, 7.756, 12.022], [5.413, 6.934, 9.612], [1.914, 2.687, 11.457], [4.498, 9.281, 9.716], [5.906, 7.376, 8.125], [4.268, 0.367, 18.03], [1.002, 0.528, 18.222], [9.52, 10.081, 18.16], [9.524, 7.302, 23.113], [5.98, 8.224, 19.312], [2.521, 8.556, 21.528], [4.21, 7.245, 19.277], [2.524, 0.581, 21.723], [4.273, 9.968, 22.012], [6.023, 8.556, 21.53], [9.416, 9.581, 16.11], [0.776, 6.152, 23.536], [4.273, 3.345, 23.483], [9.524, 5.829, 21.727], [0.774, 8.592, 23.485], [6.022, 3.305, 21.527], [7.769, 3.344, 23.483], [7.773, 8.594, 23.488], [4.275, 0.905, 23.537], [2.794, 3.52, 14.587], [4.259, 4.171, 19.851], [0.816, 9.853, 19.913], [4.274, 4.717, 22.012], [0.774, 9.966, 22.015], [0.817, 4.597, 19.864], [4.04, 1.544, 16.399], [0.774, 3.343, 23.481], [7.772, 0.904, 23.542], [2.524, 3.306, 21.527], [7.72, 9.777, 19.889], [7.674, 4.534, 19.927], [4.274, 6.154, 23.539], [7.546, 5.658, 15.988], [9.523, 8.556, 21.53], [6.025, 0.58, 21.723], [2.647, 8.387, 19.484], [5.959, 9.673, 17.846], [6.022, 5.831, 21.724], [9.321, 4.954, 17.803], [7.773, 9.967, 22.017], [4.299, 9.744, 19.895], [2.525, 7.301, 23.11], [6.07, 3.447, 19.294], [1.077, 5.722, 14.834], [5.81, 6.77, 15.598], [9.522, 0.58, 21.728], [4.15, 5.636, 15.386], [6.024, 2.052, 23.11], [7.947, 7.261, 19.346], [9.523, 2.052, 23.112], [6.023, 7.302, 23.113], [7.772, 6.155, 23.537], [8.085, 2.426, 18.527], [7.516, 0.51, 18.271], [2.785, 1.486, 18.909], [0.774, 0.904, 23.537], [2.525, 2.053, 23.11], [2.711, 4.086, 17.501], [9.497, 7.717, 17.302], [2.409, 3.395, 19.344], [7.772, 4.717, 22.012], [11.037, 0.416, 16.3], [0.774, 4.717, 22.011], [5.782, 3.864, 17.356], [8.033, 0.569, 16.314], [9.333, 6.573, 13.694], [9.643, 8.432, 19.403], [2.526, 5.831, 21.72], [9.489, 3.682, 19.355], [4.27, 8.595, 23.482], [9.523, 3.306, 21.528], [4.163, 3.547, 16.158], [2.654, 5.272, 14.106], [6.725, 5.715, 11.388], [10.705, 8.7, 14.781], [2.398, 5.146, 12.253], [8.139, 6.447, 17.531], [4.897, 8.434, 14.903], [1.012, 5.912, 17.277], [10.909, 2.356, 18.742], [2.606, 9.604, 17.822], [4.004, 8.373, 13.366], [6.689, 6.686, 13.701], [2.174, 0.934, 14.52], [8.211, 8.703, 12.812], [0.896, 7.405, 19.186], [6.265, 7.091, 17.542], [5.637, 3.548, 14.513], [5.739, 1.513, 18.904], [7.776, 3.258, 15.947], [0.549, 7.303, 13.765], [6.982, 3.124, 12.352]]}, "run_times": ["melt and quench of 2 cells with the learned potential PET-MAD, 64 runs (164 atoms): 2,207 to 5,026 s each on 4 vCPUs (AMD EPYC, Intel Xeon).", "r²SCAN relaxation, 128 runs (164 atoms): 118 to 1,129 s each on 16 vCPUs (AMD EPYC, Intel Xeon).", "HSE06 single point, 4 runs (164 atoms): 443 to 894 s each on 16 vCPUs (AMD EPYC, Intel Xeon)."]}